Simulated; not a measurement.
{"material": "amorphous SiO₂/largely crystalline HfO₂ with an oxide layer of 75% Zr and 25% B", "family": "dipole layers between amorphous silica and largely crystalline hafnia", "design": {"dopant": "B", "codopant": "Zr", "share": 75}, "added_cations_1e14_per_cm2": {"B": 1.81, "Zr": 5.44}, "method": "Learned potentials made this structure. NEP89 quenched the two films, and PET-MAD relaxed them, and then, with every mass set to 25 u, melted the middle of the stack at 5000 K, held it at 3200 K for 4.5 ps, cooled it to 1400 K in 9 ps and then to 100 K, and relaxed it. r²SCAN at 500 eV (PAW, Γ point, dipole correction) then relaxed it for up to 12 steps, towards 0.12 eV/Å. Atoms tagged 0 stayed where the potentials put them, and those tagged 2 moved as one body. The undoped stacks' and crystalline oxides' values were calculated beforehand in the DFT code, with the same PAW files. A threshold shift is the vacuum step of a blank, which is the same stack with a layer of HfO₂, less this stack's.", "check_against_measurements": "This method missed its check: for six elements, differences between mean shifts were 0.32 V off, where 0.25 was allowed and predicting no change gives 0.44. That supports a large change's direction, and not its size. The other quantities are unchecked. No measured shift was compared for B. No measured shift was compared for Zr.", "limits": "There is no silicon channel, gate metal or fixed charge, and the layer was put at the interface by hand. The potentials have no explicit long-range electrostatics. PET-MAD's energies favour large dipoles more than r²SCAN's do, so it probably exaggerates differences between layers. The slab's free faces can set its gap. The melt's height is fixed by an assumed volume for each oxide, which the added thickness mostly repeats.", "note": "This is one small glass. Its step scatters from glass to glass by 0.6 to 1.2 V, depending on the layer, so only the mean of many is a prediction. A state's shares are as the DFT code divides it among the atoms, and another division would give other shares.", "zero_of_the_shifts": "The blank only adds HfO₂ to HfO₂, which should shift nothing, yet its vacuum step lies 0.26 ± 0.05 V from that of the stack with no layer, for an unknown cause. So the zero of these shifts is unsure by about that much, and those from the blank were mostly more negative than the measured ones. This layer's mean shift is negative from the blank and positive from the stack with no layer, so the calculation doesn't show which way it moves a threshold.", "threshold_shift_of_all_cells_V": {"mean": -0.106, "standard_error": 0.074, "cells": 128, "mean_from_the_stack_with_no_layer": 0.158}, "r2SCAN": {"vacuum_step_hafnia_less_silica_eV": -1.872, "slab_gap_eV": 4.331, "highest_filled_state_shares": {"O": 0.95, "Si": 0.03, "Hf": 0.01, "Zr": 0.01, "B": 0.0}, "lowest_empty_state_shares": {"O": 0.39, "Si": 0.0, "Hf": 0.6, "Zr": 0.01, "B": 0.0}, "threshold_shift_V": 0.379, "largest_force_left_eV_per_angstrom": 0.096, "dopants": {"B": {"effective_coordination_number": 2.96, "oxygen_bond_angstrom": 1.38, "share_of_its_oxygens_on_Si": 0.0, "share_of_its_oxygens_on_Hf": 0.83}, "Zr": {"effective_coordination_number": 4.75, "oxygen_bond_angstrom": 2.053, "share_of_its_oxygens_on_Si": 0.46, "share_of_its_oxygens_on_Hf": 0.46}}, "Si_O_Si_bridges": 41, "oxygens_on_one_Si": 14, "O_O_bonds": 0}, "HSE06_on_that_structure": {"vacuum_step_hafnia_less_silica_eV": -2.032, "slab_gap_eV": 5.406}, "structure_from_the_learned_potentials": {"cell_angstrom": [10.5, 10.5, 29.0], "elements": "O Si Si O O Si Si O O Si O O Si O O O O O Si O O O O O O O O O Si O O Si O O O Si Si O O O Si O O O Si O O Si O O Si Si Si O Si O O O O Si O O Si Si Si O Si Si O O O O Hf Hf O Hf Hf O O O Hf Hf O O O O O O O O O O Hf O O O Hf Hf Hf O O O O O O Hf O Hf O O O O O O O O O Hf Hf Hf O O O Hf O O O Hf O O Hf Hf Hf O O Hf O O Hf O O Hf O Hf O O O Zr Zr O O O Zr Zr O O O O Zr B O O Zr O O B O", "tags": "10001011111010010011000010101010111011110000100001011100011010100010011012111211221212221212222112122111222112121122222121111112121121222211112211111111111111111111111", "positions_angstrom": [[10.477, 0.044, 9.972], [2.773, 7.508, 6.04], [5.548, 6.995, 6.844], [3.584, 1.217, 7.785], [2.517, 2.173, 9.924], [3.217, 6.475, 8.551], [10.388, 6.532, 10.078], [0.824, 5.319, 13.714], [3.977, 0.001, 10.338], [4.457, 0.354, 11.879], [7.643, 2.608, 9.224], [2.497, 7.604, 7.64], [2.281, 2.421, 11.509], [8.548, 8.969, 5.882], [0.393, 4.509, 6.619], [0.178, 9.981, 12.571], [6.854, 7.806, 7.356], [10.115, 5.268, 8.982], [3.789, 1.338, 9.367], [2.83, 8.82, 16.124], [9.142, 8.653, 8.453], [6.147, 5.694, 6.083], [2.276, 0.732, 5.653], [8.913, 0.657, 7.42], [0.849, 5.996, 11.259], [10.33, 0.14, 5.275], [0.781, 1.868, 11.795], [8.212, 4.478, 7.326], [10.305, 0.614, 11.499], [4.796, 1.503, 5.503], [8.728, 1.02, 11.701], [2.027, 4.667, 6.573], [3.356, 6.429, 10.163], [7.922, 9.058, 11.751], [5.134, 2.117, 9.743], [0.05, 9.358, 8.873], [6.132, 3.317, 9.363], [3.516, 1.647, 12.284], [7.686, 9.116, 17.971], [8.896, 6.85, 10.647], [6.69, 4.342, 6.783], [7.545, 0.778, 5.159], [4.416, 7.71, 5.888], [2.776, 3.269, 6.163], [7.509, 0.022, 11.241], [5.593, 3.934, 7.926], [2.401, 5.958, 5.605], [9.656, 5.201, 7.434], [9.346, 6.672, 6.824], [8.728, 10.041, 14.43], [8.824, 0.057, 5.888], [1.81, 5.418, 12.445], [7.846, 7.428, 11.74], [0.612, 7.941, 9.58], [1.202, 10.078, 5.98], [2.55, 5.073, 8.061], [4.798, 6.534, 8.205], [0.196, 8.154, 14.35], [2.374, 3.962, 11.924], [6.364, 1.635, 5.916], [5.941, 4.434, 10.478], [6.475, 1.238, 7.498], [10.283, 9.686, 14.117], [3.366, 1.736, 6.27], [7.773, 1.135, 8.482], [0.888, 9.844, 7.571], [2.365, 7.473, 16.994], [8.456, 7.984, 7.148], [6.737, 3.186, 5.671], [3.225, 6.114, 12.934], [7.475, 0.036, 9.624], [1.851, 8.677, 5.387], [4.424, 3.266, 19.666], [4.55, 2.132, 23.415], [6.255, 9.885, 15.768], [7.933, 3.333, 19.67], [1.084, 8.786, 19.49], [2.799, 0.983, 23.839], [3.857, 3.462, 15.503], [9.854, 10.079, 20.127], [2.797, 10.049, 22.312], [6.302, 10.048, 22.31], [7.815, 6.441, 18.485], [4.549, 3.385, 21.833], [6.106, 2.239, 19.123], [6.302, 8.675, 23.78], [9.8, 8.674, 23.791], [8.06, 8.637, 21.828], [2.769, 7.757, 18.596], [2.797, 6.236, 23.84], [6.442, 9.851, 20.134], [4.55, 0.66, 22.024], [9.797, 4.794, 22.316], [8.049, 5.913, 22.02], [6.3, 0.983, 23.838], [4.818, 10.385, 18.208], [7.896, 8.145, 19.732], [4.549, 7.382, 23.412], [2.594, 4.066, 17.07], [1.041, 8.636, 21.828], [8.052, 3.387, 21.831], [1.057, 10.062, 18.023], [8.723, 7.134, 16.142], [0.194, 1.756, 19.461], [1.048, 0.664, 22.023], [2.796, 4.796, 22.318], [4.548, 5.91, 22.025], [1.042, 3.525, 19.752], [6.001, 7.323, 19.996], [6.301, 3.424, 23.786], [2.787, 2.604, 18.536], [8.052, 0.663, 22.02], [2.805, 9.705, 20.237], [8.41, 1.326, 19.419], [1.048, 3.385, 21.836], [2.795, 8.676, 23.78], [6.299, 6.235, 23.839], [8.052, 2.13, 23.414], [6.299, 4.796, 22.315], [5.844, 5.968, 18.428], [4.55, 8.635, 21.828], [5.599, 1.922, 14.774], [2.8, 4.434, 20.305], [9.52, 3.024, 16.323], [5.573, 5.081, 13.276], [8.612, 3.948, 17.916], [1.034, 2.524, 16.513], [8.051, 7.382, 23.411], [9.731, 4.392, 20.213], [9.795, 3.422, 23.79], [1.774, 0.613, 16.569], [6.717, 0.43, 18.273], [1.046, 7.383, 23.413], [6.254, 4.555, 20.074], [9.796, 6.231, 23.841], [9.8, 10.044, 22.314], [9.799, 0.979, 23.841], [1.047, 5.911, 22.025], [4.564, 8.872, 19.474], [4.357, 4.57, 18.14], [0.765, 7.309, 17.11], [9.73, 6.086, 17.709], [2.799, 3.425, 23.791], [1.048, 2.129, 23.418], [5.251, 7.681, 14.835], [6.143, 5.81, 16.35], [4.171, 9.782, 13.063], [4.409, 9.512, 14.992], [4.708, 5.675, 14.801], [8.314, 6.816, 13.177], [9.906, 4.925, 15.932], [2.967, 6.06, 16.349], [6.858, 7.884, 16.317], [9.804, 6.43, 14.417], [5.266, 7.779, 17.705], [7.93, 1.425, 16.796], [0.697, 0.135, 15.082], [6.295, 7.136, 11.406], [7.483, 1.062, 14.886], [4.374, 2.171, 15.264], [9.917, 7.501, 19.416], [8.749, 2.562, 14.614], [4.869, 5.814, 11.434], [3.597, 1.038, 15.641], [0.98, 4.762, 18.131], [9.693, 0.872, 19.641], [6.114, 0.54, 11.937]]}, "structure_after_r2SCAN": {"cell_angstrom": [10.5, 10.5, 29.0], "elements": "O Si Si O O Si Si O O Si O O Si O O O O O Si O O O O O O O O O Si O O Si O O O Si Si O O O Si O O O Si O O Si O O Si Si Si O Si O O O O Si O O Si Si Si O Si Si O O O O Hf Hf O Hf Hf O O O Hf Hf O O O O O O O O O O Hf O O O Hf Hf Hf O O O O O O Hf O Hf O O O O O O O O O Hf Hf Hf O O O Hf O O O Hf O O Hf Hf Hf O O Hf O O Hf O O Hf O Hf O O O Zr Zr O O O Zr Zr O O O O Zr B O O Zr O O B O", "tags": "10001011111010010011000010101010111011110000100001011100011010100010011012111211221212221212222112122111222112121122222121111112121121222211112211111111111111111111111", "positions_angstrom": [[10.451, 0.036, 9.97], [2.773, 7.508, 6.04], [5.548, 6.995, 6.844], [3.584, 1.217, 7.785], [2.468, 2.146, 9.902], [3.217, 6.475, 8.551], [10.322, 6.548, 10.048], [0.697, 5.197, 13.703], [3.977, 0.008, 10.316], [4.38, 0.332, 11.878], [7.648, 2.601, 9.228], [2.497, 7.604, 7.64], [2.2, 2.389, 11.48], [8.548, 8.969, 5.882], [0.393, 4.509, 6.619], [0.03, 9.911, 12.57], [6.854, 7.806, 7.356], [10.115, 5.268, 8.982], [3.778, 1.354, 9.363], [2.435, 8.566, 15.904], [9.142, 8.653, 8.453], [6.147, 5.694, 6.083], [2.276, 0.732, 5.653], [8.913, 0.657, 7.42], [0.693, 6.019, 11.296], [10.33, 0.14, 5.275], [0.728, 1.801, 11.812], [8.212, 4.478, 7.326], [10.234, 0.567, 11.503], [4.796, 1.503, 5.503], [8.657, 0.987, 11.659], [2.027, 4.667, 6.573], [3.272, 6.428, 10.156], [7.841, 9.014, 11.666], [5.106, 2.157, 9.768], [0.05, 9.358, 8.873], [6.141, 3.315, 9.353], [3.453, 1.644, 12.256], [7.299, 8.907, 17.69], [8.791, 6.854, 10.508], [6.69, 4.342, 6.783], [7.545, 0.778, 5.159], [4.416, 7.71, 5.888], [2.776, 3.269, 6.163], [7.442, -0.009, 11.21], [5.593, 3.934, 7.926], [2.401, 5.958, 5.605], [9.656, 5.201, 7.434], [9.346, 6.672, 6.824], [8.416, 9.919, 14.27], [8.824, 0.057, 5.888], [1.656, 5.367, 12.421], [7.723, 7.395, 11.593], [0.596, 7.94, 9.589], [1.202, 10.078, 5.98], [2.55, 5.073, 8.061], [4.798, 6.534, 8.205], [-0.108, 8.043, 14.293], [2.251, 3.944, 11.853], [6.364, 1.635, 5.916], [5.989, 4.468, 10.438], [6.475, 1.238, 7.498], [9.999, 9.591, 14.082], [3.366, 1.736, 6.27], [7.773, 1.135, 8.482], [0.888, 9.844, 7.571], [1.94, 7.261, 16.766], [8.456, 7.984, 7.148], [6.737, 3.186, 5.671], [3.049, 6.098, 12.891], [7.389, 0.037, 9.601], [1.851, 8.677, 5.387], [3.924, 2.957, 19.296], [4.027, 1.807, 23.075], [5.884, 9.776, 15.699], [7.411, 3.013, 19.319], [0.593, 8.44, 19.129], [2.276, 0.658, 23.499], [3.409, 3.322, 15.206], [9.33, 9.774, 19.778], [2.274, 9.724, 21.972], [5.779, 9.723, 21.97], [7.292, 6.247, 18.142], [4.026, 3.06, 21.493], [5.608, 1.97, 18.693], [5.779, 8.35, 23.44], [9.277, 8.349, 23.451], [7.537, 8.312, 21.489], [2.394, 7.447, 18.362], [2.274, 5.911, 23.5], [5.916, 9.589, 19.775], [4.027, 0.335, 21.684], [9.274, 4.469, 21.976], [7.526, 5.588, 21.68], [5.777, 0.658, 23.498], [4.241, 10.15, 17.87], [7.392, 7.9, 19.43], [4.026, 7.057, 23.072], [2.076, 3.907, 16.727], [0.518, 8.311, 21.489], [7.529, 3.062, 21.492], [0.674, 9.816, 17.792], [8.375, 6.916, 15.923], [-0.346, 1.45, 19.047], [0.525, 0.338, 21.683], [2.273, 4.47, 21.978], [4.025, 5.585, 21.686], [0.507, 3.212, 19.413], [5.506, 7.044, 19.729], [5.778, 3.099, 23.446], [2.301, 2.26, 18.108], [7.528, 0.338, 21.68], [2.283, 9.412, 19.924], [7.875, 1.012, 19.061], [0.525, 3.06, 21.496], [2.272, 8.35, 23.44], [5.776, 5.91, 23.499], [7.528, 1.805, 23.074], [5.776, 4.471, 21.975], [5.326, 5.732, 18.163], [4.027, 8.31, 21.489], [5.202, 1.803, 14.592], [2.281, 4.046, 19.966], [9.054, 2.824, 16.024], [5.355, 4.942, 13.152], [8.139, 3.752, 17.63], [0.575, 2.422, 16.243], [7.528, 7.057, 23.071], [9.221, 4.081, 19.888], [9.272, 3.097, 23.45], [1.456, 0.587, 16.562], [6.198, 0.156, 17.814], [0.523, 7.058, 23.073], [5.745, 4.244, 19.737], [9.273, 5.906, 23.501], [9.276, 9.719, 21.974], [9.276, 0.654, 23.501], [0.524, 5.586, 21.685], [4.067, 8.629, 19.176], [3.822, 4.334, 17.852], [0.343, 7.14, 17.051], [9.244, 5.823, 17.515], [2.276, 3.1, 23.451], [0.525, 1.804, 23.078], [4.957, 7.542, 14.646], [5.72, 5.589, 16.136], [4.018, 9.733, 13.0], [4.041, 9.346, 14.931], [4.325, 5.526, 14.592], [8.119, 6.691, 12.999], [9.526, 4.725, 15.7], [2.496, 5.867, 16.076], [6.509, 7.644, 16.12], [9.563, 6.283, 14.264], [4.845, 7.584, 17.432], [7.507, 1.284, 16.47], [0.339, 0.04, 15.094], [6.163, 7.156, 11.262], [7.074, 0.918, 14.54], [3.954, 2.032, 15.026], [9.376, 7.19, 19.194], [8.313, 2.423, 14.294], [4.808, 5.773, 11.352], [3.196, 0.902, 15.431], [0.517, 4.56, 17.902], [9.158, 0.553, 19.266], [6.064, 0.488, 12.004]]}, "run_times": ["melt and quench of 2 cells with the learned potential PET-MAD, 64 runs (167 atoms): 2,121 to 6,222 s each on 4 vCPUs (AMD EPYC, Intel Xeon).", "r²SCAN relaxation, 128 runs (167 atoms): 126 to 1,137 s each on 16 vCPUs (AMD EPYC, Intel Xeon).", "HSE06 single point, 4 runs (167 atoms): 639 to 1,405 s each on 16 vCPUs (AMD EPYC, Intel Xeon)."]}